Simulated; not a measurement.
{"formula": "ErHg3", "space_group": "P6_3/mmc", "property": "Bader charges", "method": {"name": "r²SCAN, with Bader's analysis of the density", "program": "our DFT code", "known_error": "In our tests on ten compounds of lanthanides with 4f in the core, our DFT code's charge on the lanthanide was 0.03 to 0.08 e higher than VASP's, and no other element's differed by more."}, "notes": ["A Bader charge is not an oxidation state: in a salt it's usually smaller, and in an alloy it also counts how the atoms share the space.", "Our own script averages the atoms' charges, and gives any maximum of the density on a bond between two like atoms of a non-metal or metalloid to those atoms.", "Electrons between the atoms, as in an electride, count as an atom's unless the density has a maximum there.", "The values leave out spin–orbit coupling.", "The remaining notes are on the crystal's structure and ground state.", "Er is calculated as trivalent, with its 4f electrons held in the core, so their moment and levels are left out. Its PAW file is pslibrary's, regenerated with an added f projector that was set by agreement with VASP.", "The ground state's values with spin–orbit coupling are our DFT code's without it, plus the changes that VASP finds in r²SCAN, since our DFT code can't add it with our PAW files that hold 4f electrons in the core."], "caution": "The crystal's structure or ground state is in some doubt; see the notes after the results.", "values": {"mean_charges_e": {"Er": 1.67, "Hg": -0.56}, "mean_basin_volumes_Å3": {"Er": 16.4, "Hg": 25.0}}, "structure": {"cell": {"a": 6.55, "c": 4.917}, "sites": [["Er", "2c", "1/3", "2/3", 0.25], ["Hg", "6h", 0.8331, 0.6662, 0.25]], "relaxed_in": "r²SCAN", "starting_structure": "a calculated one from the Materials Project"}, "ground_state": {"method": "r²SCAN", "program": "our DFT code", "energy_above_hull_meV_per_atom": 0, "magnetic_order_without_4f_moments": "none"}, "notes_on_the_results": {"notes": ["The remaining notes are on the crystal's structure and ground state.", "Learned potentials relaxed some other structures of this formula and put them higher, and DFT didn't calculate them, so one may still be lower."]}, "run_times": {"this_property": ["Our DFT code, r²SCAN single point with Bader charges (8 atoms, 640 k-points): 23 s on 4 vCPUs (AMD EPYC)."]}}